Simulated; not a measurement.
{"formula": "Y6Sb5Se", "space_group": "C2/m", "property": "Mössbauer parameters", "of": {"nucleus": "121Sb"}, "method": {"name": "r²SCAN+rVV10", "program": "dft", "known_error": "In our tests its isomer shifts missed 16 measured ones by 0.5 mm/s on average, and its quadrupole couplings missed 83 measured ones of various elements, three of them Sb's, by 10% in the median."}, "notes": ["The parameters are for atoms at rest. Velocities are for the γ ray of 37.13 keV. The coupling is eQVzz, for the ground level's tabulated quadrupole moment Q of −543 mb (Stone, IAEA, INDC(NDS)-0833, 2021). A site's number counts its element's sites in the structure's order.", "The isomer shift is against InSb, from the density at the nucleus by a straight line that is fitted to the measured shifts of 16 sites. In our tests that line put InSb itself at +0.47 mm/s, and not at zero. How well it ranks similar crystals hasn't been tested.", "Spin–orbit coupling is left out, which can move the gradients at and beside Sb. In our tests it moved some heavy elements' by next to nothing, and Bi's in Bi₂Se₃ by over half."], "caution": "Some of these results are doubtful; see the notes after them.", "values": {"sites": {"Sb1": {"isomer_shift_mm_per_s": 1.58, "quadrupole_coupling_mm_per_s": -0.56, "Vzz_1e21_V_per_m2": 1.28, "asymmetry": 0.38, "Vzz_axis": "at 44° to its shortest bond (to Y)"}, "Sb2": {"isomer_shift_mm_per_s": 1.57, "quadrupole_coupling_mm_per_s": -0.38}, "Sb3": {"isomer_shift_mm_per_s": 1.58, "quadrupole_coupling_mm_per_s": 0.51, "Vzz_1e21_V_per_m2": -1.17, "asymmetry": 0.28, "Vzz_axis": "at 53° to its shortest bond (to Y)"}}, "mean_isomer_shift_mm_per_s": 1.58}, "structure": {"cell": {"a": 7.489, "b": 12.977, "c": 7.489, "beta": 109.45}, "sites": [["Y", "4i", 0.2541, 0, 0.75], ["Y", "8j", 0.2469, 0.3354, 0.7473], ["Sb", "2a", 0, 0, 0], ["Sb", "4g", 0, 0.3318, 0], ["Sb", "4h", 0, 0.1664, 0.5], ["Se", "2d", 0, 0.5, 0.5]], "relaxed_in": "r²SCAN+rVV10", "starting_structure": "a calculated one from the Alexandria database"}, "ground_state": {"method": "r²SCAN+rVV10", "program": "dft", "energy_above_hull_meV_per_atom": 0, "magnetic_order": "none"}, "notes_on_the_results": {"notes": ["At Sb1, a coarser mesh of k-points changes the quadrupole coupling by 0.07 mm/s.", "At Sb2, a coarser mesh of k-points changes the quadrupole coupling by 0.11 mm/s.", "So its gradient, in 10²¹ V/m², isn't given as a value: Vzz = +0.86 at 40° to its shortest bond (to Y) and η = 0.86.", "At Sb3, a coarser mesh of k-points changes the quadrupole coupling by 0.10 mm/s.", "By Löwdin's projections, Sb1's valence shell holds 1.52 s and 4.01 p electrons, of which the p orbital along the axis of Vzz holds 1.34 electrons, and the two across it 1.34 each on average; Sb2's valence shell holds 1.52 s and 4.01 p electrons, of which the p orbital along the axis of Vzz holds 1.34 electrons, and the two across it 1.34 each on average; Sb3's valence shell holds 1.52 s and 4.02 p electrons, of which the p orbital along the axis of Vzz holds 1.34 electrons, and the two across it 1.34 each on average. These counts move charge from anions to cations, so they compare only between sites with like neighbours, and to about 0.03 electron. In our tests an imbalance of under 0.2 electron followed the gradient poorly. In a few test crystals an s electron was worth about −19 mm/s of shift, and a p electron +1."]}, "run_times": {"this_property": ["r²SCAN+rVV10 single point with electric field gradients, 2 runs (12 atoms): 18 s (288 k-points) and 25 s (576 k-points) on 16 vCPUs (AMD EPYC).", "r²SCAN+rVV10 single point (12 atoms, 288 k-points): 26 s on 16 vCPUs (AMD EPYC).", "Together these used 18 vCPU-minutes."]}}